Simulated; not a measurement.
{"formula": "BaAgAuSb2", "space_group": "P4/nmm", "property": "orbital make-up of the electronic states", "method": {"name": "r²SCAN+rVV10, with Löwdin's projections of the states", "program": "our DFT code", "known_error": "In our tests on 61 crystals, our DFT code and VASP agreed within 0.05 eV on a centre and 1 point on a share nine times in ten, but another choice of orbitals often changes a share by 10 to 60% of itself, and typically moves a centre by 0.1 eV, or by 0.3 for an early metal's d and 0.7 for a metal's p."}, "notes": ["Our DFT code projects the states on free atoms' orbitals, made orthogonal by Löwdin's method, and our own script averages over energy, so counts and shares are approximate.", "A shell's centre is the mean energy of the middle 80% of its filled states, over all its element's atoms, and its marks are the means around their 10% and 90% points. Its count includes its share of the bonds, so a formally empty shell has one too.", "Energies are from the Fermi level, and states are counted down to −12 eV, or −17 for Ba 5p, Sb 5s and Sb 5p. A shell may have gaps between its marks, so its centre is a mean and needn't be a level. Weight in a distant band can pull a mark far out, and the centre too.", "Densities of states are of both spins, and are converged to about 5%, except beside narrow peaks and in dips. Those at the Fermi level are averaged over about 0.1 eV, so beside a steep edge they take in its tail.", "The rest of the states lies in shells that aren't named, such as most elements' outer s, or in no orbital, as between the atoms. Most metals' empty p shells aren't projected on, so their neighbours' counts and shares take in part of that weight.", "The empty d shell of Ba is projected on for the shares, and not for the counts.", "The d shell of Ba is wide enough to take in part of the neighbours' states, so its weight at the Fermi level can be too high.", "These states are calculated without spin–orbit coupling, which would split Au 5d, Ba 5p and Sb 5p."], "values": {"filled_shells": {"Ba 5p": {"electrons_per_atom": 6.0, "centre_eV": -13.85, "lower_mark_eV": -14.0, "upper_mark_eV": -13.4}, "Ag 4d": {"electrons_per_atom": 9.9, "centre_eV": -4.84, "lower_mark_eV": -5.5, "upper_mark_eV": -3.8}, "Au 5d": {"electrons_per_atom": 9.7, "centre_eV": -5.05, "lower_mark_eV": -6.0, "upper_mark_eV": -3.4}, "Sb 5s": {"electrons_per_atom": 1.8, "centre_eV": -9.4, "lower_mark_eV": -11.1, "upper_mark_eV": -3.4}, "Sb 5p": {"electrons_per_atom": 4.0, "centre_eV": -2.96, "lower_mark_eV": -6.2, "upper_mark_eV": -0.6}}, "states_at_the_fermi_level_per_eV_per_atom": 0.36, "mean_states_per_eV_per_atom_in_ranges_from_the_fermi_level": {"−1.5 to 0 eV": 0.44, "−0.3 to 0 eV": 0.38, "0 to 0.3 eV": 0.28, "0 to 1.5 eV": 0.2}, "shares_at_the_fermi_level_percent": {"Sb 5p": 64, "Ba 5d": 12, "Au 5d": 9, "Ag 4d": 5, "Sb 5s": 4, "the rest": 6}, "states_at_the_fermi_level_per_eV_per_atom_of_its_element": {"Ba 5d": 0.22, "Ag 4d": 0.094, "Au 5d": 0.16, "Sb 5s": 0.033, "Sb 5p": 0.57}}, "structure": {"origin_choice": 2, "cell": {"a": 4.833, "c": 11.386}, "sites": [["Ba", "2c", 0.25, 0.25, 0.2452], ["Ag", "2a", 0.75, 0.25, 0], ["Au", "2c", 0.25, 0.25, 0.6302], ["Sb", "2b", 0.75, 0.25, 0.5], ["Sb", "2c", 0.25, 0.25, 0.8674]], "relaxed_in": "r²SCAN+rVV10", "starting_structure": "a calculated one, made by putting other elements into a structure from the Materials Project or the Crystallography Open Database and relaxing it with the learned potential PET-OMat"}, "ground_state": {"method": "r²SCAN+rVV10", "program": "our DFT code", "energy_above_hull_meV_per_atom": 0, "magnetic_order": "none"}, "notes_on_the_results": {"notes": ["Within 1.5 eV of the Fermi level the density of states, per eV and atom and averaged over about 0.1 eV, is highest (0.66) at the lower end of that range. Within 1.5 eV of the Fermi level it is lowest (0.13) at +0.65 eV.", "The remaining notes are on the crystal's structure and ground state.", "The crystal's relaxation began in space group P2_1/m with 10 atoms in the primitive cell, and ended within 0.03 Å of the higher symmetry of space group P4/nmm."]}, "run_times": {"this_property": ["Our DFT code, r²SCAN+rVV10 single point with density of states, 2 runs (10 atoms, 192 k-points, 1,176-point k-mesh for the density of states): 48 to 53 s each on 16 vCPUs (AMD EPYC).", "Of these, the runs added for the analysis of the shells (methods run: r²SCAN+rVV10) used 14 vCPU-minutes.", "Of these, the runs added for the analysis of the Fermi level (methods run: r²SCAN+rVV10) used 13 vCPU-minutes.", "A calculation may also rest on runs that weren't added for it."]}}